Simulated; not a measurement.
{"material": "K(110) on MoC(10−11) (tungsten carbide structure)", "family": "metal films on conducting carbides and nitrides", "design": {"metal": "K(110)", "substrate": "MoC(10-11)"}, "interface": "K(110) on MoC(10−11) (tungsten carbide structure)", "metal_structure": "bcc", "model": "A clean film on a clean face, at 0 K. It is strained to a common cell with at least six of its atoms to a layer, and never to a smaller one or a multiple of that, even where the two lattices match, so it usually meets the face at many different sites. The work of adhesion is the work to part them, or twice the metal's surface energy if that is less. The contact angle follows from it by the Young–Dupré equation.", "method": "r²SCAN+rVV10 with PAW at 450 eV, in the DFT code. The learned potential PET-MAD searched for the face's reconstruction and the film's placing, and DFT relaxed the lowest that it found, with the ceramic's lower half held and the film's outer layers rigid. There is no dipole correction. Each material's crystal and surface energy, and an insulator's band edges, were calculated once beforehand, and aren't among this design's timed runs.", "check_against_measurements": {"summary": "The work of adhesion was compared with published wetting, mostly read at second hand (Samsonov 1980, Xiao 1996, Nicholas 1998, Frage 2002, and others). Nearly all is of liquid drops, whose works were divided by 0.78, the median ratio of the liquids' measured tensions to the calculated surface energies. Only six pairs on these crystals were scored, too few for a verdict. Changes between Ag, Cu, Co and Ni on TiN were 0.89 J/m² off, against 1.68 for predicting none. The one change of substrate was 2.7 J/m² off, against a single doubtful angle for Co on ZrN, so the least change is supported only for a change of metal. On TiN and TiC, Ag, Cu, Co and Sn came out 0.5 to 1.2 J/m² too high. Pairs that reacted in the laboratory or were disputed were left out, though some are allowed here, such as Co on TiC. The angle was not scored, and the height is unchecked. Those six are all on the rock salt structure. Two that were found later, Cu on Mo₂C and Ag on Ti₂SnC, were missed by 0.1 and 0.2 J/m². The second was calculated to wet fully, so its value is just twice silver's surface energy. The other structures are unchecked, as are films of Sb, Bi and compounds.", "properties": {"work of adhesion": {"bar": "missed, with an error in a change of 1.30 J/m² where at most 0.45 was allowed, on 4 independent changes where 8 were needed", "least_change_taken_as_resolved": "1.5 J/m²"}}}, "caution": "Some of these results are doubtful; see the notes after them.", "work_of_adhesion_J_per_m2": 0.26, "work_to_part_J_per_m2": 0.92, "work_to_part_before_sides_relax_J_per_m2": 0.99, "work_to_part_by_PET_MAD_J_per_m2": 0.67, "given_back_as_sides_relax_J_per_m2": {"film": 0.06, "ceramic": 0.01}, "contact_angle_degrees": 0, "metal_surface_energy_J_per_m2": 0.13, "ceramic_surface_energy_mean_of_both_faces_J_per_m2": 3.87, "first_layer_above_highest_ceramic_atom_angstrom": 2.79, "first_layer_to_nearest_ceramic_atom": {"K–C": {"least_angstrom": 3.08, "mean_angstrom": 3.2, "film_atoms": 6, "film_atoms_near_the_least": 6, "near_means_within_angstrom": 0.35}, "K–Mo": {"least_angstrom": 3.36, "mean_angstrom": 3.49, "film_atoms": 6, "film_atoms_near_the_least": 6, "near_means_within_angstrom": 0.35}}, "in_the_top_angstrom_of_a_cell_of_the_bare_face": "1 Mo and 1 C", "area_angstrom2": 120.7, "film_principal_strains": [0.0242, -0.0118], "angle_as_laid_between_film_shortest_in_plane_bond_and_face_shortest_repeat_degrees": 33.0, "k_mesh": [3, 3, 1], "crystals": ["MoC is indexed in P-6m2, with a = 2.906 Å, c = 2.815 Å, as DFT relaxed it. It started from the Materials Project's entry mp-2305, which PET-MAD relaxed first."], "structure_relaxed_by_PET_MAD": {"cell_angstrom": [[7.177, -8.136, 0.0], [10.05, 5.424, 0.0], [0.0, 0.0, 32.965]], "elements": ["C", "C", "C", "C", "C", "C", "C", "C", "C", "C", "C", "Mo", "Mo", "Mo", "Mo", "Mo", "Mo", "Mo", "Mo", "Mo", "Mo", "Mo", "C", "C", "C", "C", "C", "C", "C", "C", "C", "C", "C", "Mo", "Mo", "Mo", "Mo", "Mo", "Mo", "Mo", "Mo", "Mo", "Mo", "Mo", "C", "C", "C", "C", "C", "C", "C", "C", "C", "C", "C", "Mo", "Mo", "Mo", "Mo", "Mo", "Mo", "Mo", "Mo", "Mo", "Mo", "Mo", "C", "C", "C", "C", "C", "C", "C", "C", "C", "C", "C", "Mo", "Mo", "Mo", "Mo", "Mo", "Mo", "Mo", "Mo", "Mo", "Mo", "Mo", "C", "C", "C", "C", "C", "C", "C", "C", "C", "C", "C", "Mo", "Mo", "Mo", "Mo", "Mo", "Mo", "Mo", "Mo", "Mo", "Mo", "Mo", "K", "K", "K", "K", "K", "K", "K", "K", "K", "K", "K", "K", "K", "K", "K", "K", "K", "K", "K", "K", "K", "K", "K", "K"], "positions_angstrom": [[7.137, -5.038, 5.5], [13.141, 0.386, 5.5], [10.139, -2.326, 5.5], [6.094, -2.326, 5.5], [12.098, 3.098, 5.5], [9.096, 0.386, 5.5], [5.05, 0.386, 5.5], [1.004, 0.386, 5.5], [14.185, -2.326, 5.5], [8.052, 3.098, 5.5], [11.183, -5.038, 5.5], [9.305, -4.204, 5.746], [5.259, -4.204, 5.746], [12.307, -1.492, 5.746], [8.261, -1.492, 5.746], [4.216, -1.492, 5.746], [11.263, 1.22, 5.746], [7.218, 1.22, 5.746], [3.172, 1.22, 5.746], [6.303, -6.916, 5.746], [10.22, 3.932, 5.746], [13.351, -4.204, 5.746], [8.312, -3.03, 7.317], [4.266, -3.03, 7.317], [11.314, -0.317, 7.317], [7.268, -0.317, 7.317], [3.222, -0.317, 7.317], [10.27, 2.395, 7.317], [6.224, 2.395, 7.317], [9.355, -5.742, 7.317], [5.309, -5.742, 7.317], [16.403, -3.03, 7.317], [12.357, -3.03, 7.317], [7.311, -4.971, 7.6], [13.315, 0.453, 7.6], [10.313, -2.259, 7.6], [6.267, -2.259, 7.6], [2.222, -2.259, 7.6], [9.269, 0.453, 7.6], [5.224, 0.453, 7.6], [1.178, 0.453, 7.6], [14.359, -2.259, 7.6], [8.226, 3.165, 7.6], [11.357, -4.971, 7.6], [6.326, -3.793, 9.179], [12.33, 1.631, 9.179], [9.328, -1.081, 9.179], [5.283, -1.081, 9.179], [1.237, -1.081, 9.179], [8.285, 1.631, 9.179], [4.239, 1.631, 9.179], [7.37, -6.505, 9.179], [13.374, -1.081, 9.179], [14.418, -3.793, 9.179], [10.372, -3.793, 9.179], [8.365, -3.009, 9.49], [4.319, -3.009, 9.492], [11.368, -0.295, 9.49], [7.321, -0.297, 9.491], [3.277, -0.297, 9.494], [10.326, 2.417, 9.49], [6.276, 2.415, 9.488], [9.408, -5.723, 9.492], [5.363, -5.72, 9.493], [16.458, -3.006, 9.49], [12.412, -3.007, 9.489], [8.425, -4.547, 11.076], [4.38, -4.539, 11.086], [11.431, -1.828, 11.078], [7.388, -1.836, 11.082], [3.339, -1.835, 11.084], [10.382, 0.884, 11.08], [6.336, 0.881, 11.078], [2.296, 0.884, 11.09], [15.476, -1.83, 11.087], [9.345, 3.597, 11.075], [12.474, -4.546, 11.075], [6.395, -3.766, 11.387], [12.39, 1.655, 11.391], [9.397, -1.055, 11.379], [5.355, -1.06, 11.389], [1.309, -1.049, 11.39], [8.349, 1.658, 11.374], [4.306, 1.654, 11.388], [7.435, -6.485, 11.394], [13.441, -1.051, 11.385], [14.485, -3.766, 11.375], [10.443, -3.768, 11.374], [6.452, -5.303, 12.935], [12.453, 0.128, 12.938], [9.468, -2.598, 12.923], [5.422, -2.591, 12.94], [11.408, 2.839, 12.937], [8.395, 0.124, 12.906], [4.365, 0.11, 12.933], [0.325, 0.123, 12.946], [13.492, -2.594, 12.908], [7.372, 2.838, 12.921], [10.503, -5.292, 12.928], [8.481, -4.525, 13.132], [4.431, -4.515, 13.153], [11.479, -1.819, 13.143], [7.454, -1.819, 13.156], [3.384, -1.822, 13.149], [10.4, 0.91, 13.154], [6.395, 0.893, 13.143], [2.351, 0.908, 13.17], [15.504, -1.829, 13.164], [9.391, 3.615, 13.135], [12.524, -4.514, 13.138], [10.412, -3.935, 15.912], [14.616, -5.226, 15.976], [18.458, -3.764, 15.984], [12.576, -9.279, 15.947], [19.627, -7.974, 15.988], [16.634, 0.12, 15.98], [8.225, -2.804, 19.91], [12.87, -2.48, 19.941], [17.343, -1.965, 20.151], [11.745, -6.878, 19.778], [16.507, -6.546, 19.911], [20.986, -6.016, 19.99], [10.046, -4.914, 23.716], [14.592, -4.462, 23.716], [19.138, -4.01, 23.716], [13.635, -8.982, 23.716], [18.181, -8.53, 23.716], [15.55, 0.059, 23.716], [8.252, -2.88, 27.465], [12.798, -2.428, 27.465], [17.344, -1.975, 27.465], [11.84, -6.948, 27.465], [16.386, -6.496, 27.465], [20.933, -6.044, 27.465]]}, "structure_relaxed_by_DFT": {"cell_angstrom": [[7.177, -8.136, 0.0], [10.05, 5.424, 0.0], [0.0, 0.0, 32.965]], "elements": ["C", "C", "C", "C", "C", "C", "C", "C", "C", "C", "C", "Mo", "Mo", "Mo", "Mo", "Mo", "Mo", "Mo", "Mo", "Mo", "Mo", "Mo", "C", "C", "C", "C", "C", "C", "C", "C", "C", "C", "C", "Mo", "Mo", "Mo", "Mo", "Mo", "Mo", "Mo", "Mo", "Mo", "Mo", "Mo", "C", "C", "C", "C", "C", "C", "C", "C", "C", "C", "C", "Mo", "Mo", "Mo", "Mo", "Mo", "Mo", "Mo", "Mo", "Mo", "Mo", "Mo", "C", "C", "C", "C", "C", "C", "C", "C", "C", "C", "C", "Mo", "Mo", "Mo", "Mo", "Mo", "Mo", "Mo", "Mo", "Mo", "Mo", "Mo", "C", "C", "C", "C", "C", "C", "C", "C", "C", "C", "C", "Mo", "Mo", "Mo", "Mo", "Mo", "Mo", "Mo", "Mo", "Mo", "Mo", "Mo", "K", "K", "K", "K", "K", "K", "K", "K", "K", "K", "K", "K", "K", "K", "K", "K", "K", "K", "K", "K", "K", "K", "K", "K"], "positions_angstrom": [[7.137, -5.038, 5.5], [13.141, 0.386, 5.5], [10.139, -2.326, 5.5], [6.094, -2.326, 5.5], [12.098, 3.098, 5.5], [9.096, 0.386, 5.5], [5.05, 0.386, 5.5], [1.004, 0.386, 5.5], [14.185, -2.326, 5.5], [8.052, 3.098, 5.5], [11.183, -5.038, 5.5], [9.305, -4.204, 5.746], [5.259, -4.204, 5.746], [12.307, -1.492, 5.746], [8.261, -1.492, 5.746], [4.216, -1.492, 5.746], [11.263, 1.22, 5.746], [7.218, 1.22, 5.746], [3.172, 1.22, 5.746], [6.303, -6.916, 5.746], [10.22, 3.932, 5.746], [13.351, -4.204, 5.746], [8.312, -3.03, 7.317], [4.266, -3.03, 7.317], [11.314, -0.317, 7.317], [7.268, -0.317, 7.317], [3.222, -0.317, 7.317], [10.27, 2.395, 7.317], [6.224, 2.395, 7.317], [9.355, -5.742, 7.317], [5.309, -5.742, 7.317], [16.403, -3.03, 7.317], [12.357, -3.03, 7.317], [7.311, -4.971, 7.6], [13.315, 0.453, 7.6], [10.313, -2.259, 7.6], [6.267, -2.259, 7.6], [2.222, -2.259, 7.6], [9.269, 0.453, 7.6], [5.224, 0.453, 7.6], [1.178, 0.453, 7.6], [14.359, -2.259, 7.6], [8.226, 3.165, 7.6], [11.357, -4.971, 7.6], [6.326, -3.793, 9.179], [12.33, 1.631, 9.179], [9.328, -1.081, 9.179], [5.283, -1.081, 9.179], [1.237, -1.081, 9.179], [8.285, 1.631, 9.179], [4.239, 1.631, 9.179], [7.37, -6.505, 9.179], [13.374, -1.081, 9.179], [14.418, -3.793, 9.179], [10.372, -3.793, 9.179], [8.362, -3.01, 9.492], [4.317, -3.009, 9.493], [11.366, -0.297, 9.492], [7.321, -0.299, 9.49], [3.275, -0.296, 9.493], [10.322, 2.415, 9.492], [6.275, 2.414, 9.491], [9.407, -5.723, 9.493], [5.361, -5.721, 9.494], [16.455, -3.008, 9.491], [12.408, -3.009, 9.489], [8.406, -4.551, 11.071], [4.363, -4.546, 11.081], [11.414, -1.835, 11.075], [7.368, -1.838, 11.085], [3.321, -1.835, 11.078], [10.369, 0.877, 11.086], [6.323, 0.876, 11.077], [2.278, 0.878, 11.091], [15.457, -1.835, 11.086], [9.326, 3.59, 11.068], [12.455, -4.55, 11.072], [6.382, -3.77, 11.365], [12.386, 1.653, 11.368], [9.39, -1.06, 11.361], [5.346, -1.059, 11.365], [1.297, -1.055, 11.365], [8.343, 1.652, 11.356], [4.3, 1.653, 11.366], [7.426, -6.487, 11.368], [13.433, -1.055, 11.363], [14.475, -3.769, 11.354], [10.431, -3.772, 11.359], [6.426, -5.318, 12.925], [12.432, 0.121, 12.934], [9.447, -2.603, 12.919], [5.399, -2.589, 12.929], [11.384, 2.826, 12.918], [8.384, 0.11, 12.896], [4.349, 0.109, 12.92], [0.3, 0.116, 12.926], [13.472, -2.602, 12.888], [7.357, 2.83, 12.928], [10.481, -5.302, 12.922], [8.478, -4.522, 13.141], [4.44, -4.51, 13.167], [11.494, -1.813, 13.153], [7.467, -1.807, 13.171], [3.397, -1.812, 13.153], [10.425, 0.913, 13.171], [6.412, 0.904, 13.156], [2.369, 0.916, 13.18], [15.525, -1.821, 13.176], [9.39, 3.614, 13.139], [12.538, -4.508, 13.151], [10.335, -4.01, 15.894], [14.598, -5.139, 16.002], [18.422, -3.797, 15.937], [12.541, -9.265, 15.934], [19.585, -8.035, 16.019], [16.582, 0.064, 16.013], [8.254, -2.812, 19.895], [12.891, -2.45, 19.935], [17.336, -1.975, 20.065], [11.738, -6.866, 19.822], [16.463, -6.552, 19.907], [20.984, -5.993, 19.979], [10.048, -4.913, 23.719], [14.594, -4.461, 23.719], [19.14, -4.009, 23.719], [13.636, -8.982, 23.719], [18.182, -8.529, 23.719], [15.552, 0.059, 23.719], [8.254, -2.879, 27.468], [12.8, -2.427, 27.468], [17.346, -1.975, 27.468], [11.842, -6.947, 27.468], [16.388, -6.495, 27.468], [20.934, -6.043, 27.468]]}, "work_of_adhesion_is_capped": "The calculated work to part is larger than the metal's own work of cohesion, so the work of adhesion is the latter. The work to part is the interface's, and a margin of under about 0.1 J/m² doesn't settle which would break first.", "notes_on_the_results": {"warnings": ["The first layer's atoms have moved sideways against one another by 1.0 Å in rms, so that layer has turned or rearranged under the rest of the film, and the results are for that structure. In PET-MAD this placing takes 0.67 J/m² to part, against a median of 0.66 for all 16."]}, "run_times": ["search of a film's placings with PET-MAD (134 atoms): 95 s on 16 vCPUs (Intel Xeon).", "r²SCAN+rVV10 relaxation of a slab, 5 runs (24 to 134 atoms): 22 to 382 s each on 16 vCPUs (AMD EPYC)."]}